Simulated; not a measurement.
{"formula": "CaAu5Ga2", "space_group": "Immm", "property": "orbital make-up of the electronic states", "method": {"name": "r²SCAN, with Löwdin's projections of the states", "program": "our DFT code", "known_error": "In our tests on 61 crystals, our DFT code and VASP agreed within 0.05 eV on a centre and 1 point on a share nine times in ten, but another choice of orbitals often changes a share by 10 to 60% of itself, and typically moves a centre by 0.1 eV, or by 0.3 for an early metal's d and 0.7 for a metal's p."}, "notes": ["Our DFT code projects the states on free atoms' orbitals, made orthogonal by Löwdin's method, and our own script averages over energy, so counts and shares are approximate.", "A shell's centre is the mean energy of the middle 80% of its filled states, over all its element's atoms, and its marks are the means around their 10% and 90% points. Its count includes its share of the bonds, so a formally empty shell has one too.", "Energies are from the Fermi level, and states are counted down to −12 eV, or −17 for Ga 4s and Ga 4p. A shell may have gaps between its marks, so its centre is a mean and needn't be a level. Weight in a distant band can pull a mark far out, and the centre too.", "Densities of states are of both spins, and are converged to about 5%, except beside narrow peaks and in dips. Those at the Fermi level are averaged over about 0.1 eV, so beside a steep edge they take in its tail.", "The rest of the states lies in shells that aren't named, such as most elements' outer s, or in no orbital, as between the atoms. Most metals' empty p shells aren't projected on, so their neighbours' counts and shares take in part of that weight.", "The empty d shell of Ca is projected on for the shares, and not for the counts.", "The d shell of Ca is wide enough to take in part of the neighbours' states, so its weight at the Fermi level can be too high.", "These states are calculated without spin–orbit coupling, which would split Au 5d."], "structure": {"cell": {"a": 4.095, "b": 7.145, "c": 10.787}, "sites": [["Ca", "2a", 0, 0, 0], ["Au", "2d", 0.5, 0, 0.5], ["Au", "8l", 0, 0.2066, 0.3655], ["Ga", "4j", 0.5, 0, 0.2577]], "relaxed_in": "r²SCAN", "starting_structure": "a calculated one from the Alexandria database"}, "values": {"filled_shells": {"Au 5d": {"electrons_per_atom": 9.7, "centre_eV": -4.71, "lower_mark_eV": -6.3, "upper_mark_eV": -3.1}, "Ga 4s": {"electrons_per_atom": 1.4, "centre_eV": -6.75, "lower_mark_eV": -9.4, "upper_mark_eV": -1.5}, "Ga 4p": {"electrons_per_atom": 2.5, "centre_eV": -3.58, "lower_mark_eV": -6.9, "upper_mark_eV": -0.5}}, "states_at_the_fermi_level_per_eV_per_atom": 0.34, "mean_states_per_eV_per_atom_in_ranges_from_the_fermi_level": {"−1.5 to 0 eV": 0.36, "−0.3 to 0 eV": 0.34, "0 to 0.3 eV": 0.36, "0 to 1.5 eV": 0.32}, "shares_at_the_fermi_level_percent": {"Ga 4p": 35, "Au 5d": 17, "Ca 3d": 13, "Ga 4s": 8, "the rest": 28}, "states_at_the_fermi_level_per_eV_per_atom_of_its_element": {"Ca 3d": 0.35, "Au 5d": 0.092, "Ga 4s": 0.1, "Ga 4p": 0.48}}, "ground_state": {"method": "r²SCAN", "program": "our DFT code", "energy_above_hull_meV_per_atom": 54, "magnetic_order": "none"}, "notes_on_the_results": {"notes": ["Within 1.5 eV of the Fermi level the density of states, per eV and atom and averaged over about 0.1 eV, is highest (0.41) at −1.00 eV. Within 1.5 eV of the Fermi level it is lowest (0.27) at the upper end of that range."]}, "run_times": {"this_property": ["Our DFT code, r²SCAN single point with density of states, 2 runs (8 atoms, 10×10×10 k-mesh, 19×19×19 k-mesh for the density of states): 68 to 71 s each on 16 vCPUs (AMD EPYC).", "Of these, the runs added for the analysis of the shells (methods run: r²SCAN) used 19 vCPU-minutes.", "Of these, the runs added for the analysis of the Fermi level (methods run: r²SCAN) used 18 vCPU-minutes.", "A calculation may also rest on runs that weren't added for it."]}}